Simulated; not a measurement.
{"material": "amorphous In₇₇Si₁₇Ge₆ oxide", "nominal_atomic_percent": {"Ge": 2.29, "In": 29.45, "O": 61.76, "Si": 6.5}, "how_its_cells_were_made": "The learned potential PET-MAD-S 1.6 cooled 6 melts of about 102 atoms (starting temperature 3100 to 3600 K) at 68 to 210 K/ps, with its pressure corrected to DFT's, to 45% of their starting temperature, and then to 300 K in a few ps. VASP, in r²SCAN+rVV10 without spin, then relaxed each glass's atoms and volume at 0 K. Springs kept the hot anions from pairing. So fast a quench leaves more disorder than a real glass has, and the composition may really crystallise or unmix.", "cells": 6, "density": {"method": "The volume that VASP's r²SCAN+rVV10 gave after the learned potential's quench.", "known_error": "It was 4% from the measured density (root mean square) in 45 oxide glasses and dense films.", "g_per_cm3": 6.01}, "thermal_conductivity": {"method": "Calculated by the harmonic theory of Allen and Feldman, in r²SCAN+rVV10 without spin, by our plane-wave PAW DFT code. That relaxed each cell's atoms again at its volume, to 0.003 eV/Å, and found its force constants by perturbation theory, at 500 eV and Γ. They were interpolated to 4×4×4 wavevectors, with the long-ranged forces of the Born charges. A mode's diffusivity sums its couplings to the others by the heat flux, and we gave that sum's delta function a Gaussian's standard deviation of 1 to 1.1 meV, which is four spacings of the lower half of the modes. The modes have Bose–Einstein statistics, and the structure is frozen at every temperature. Anharmonicity, the long free paths of sound waves, any electrons' heat and a film's interfaces are left out.", "known_error": "It usually reads low, and it failed its check on films. For about 55 bulk oxide glasses at room temperature, it gave a median 0.8 of the measured value, and 0.65 to 1.1 for eight in ten. About a quarter of those were measured as diffusivities, which we multiplied by our own heat capacities. For 19 oxide and nitride films the median was 0.8 too, but that range was 0.5 to 1.6, and it predicted the changes between one laboratory's films no better than assuming none. In–Zn and In–Ga–Zn oxides read 0.45 to 0.75, and no oxide of Hf or Zr could be checked. Other temperatures are nearly unchecked, and the cold values can be much lower still, as Si₃N₄'s was at 100 K.", "numerical_tests": "In tests on three to fourteen oxide cells each, other k-points, a higher cutoff or HSE06 moved the value at 300 K by under 2%. Twice the atoms moved Al₂O₃'s by 2%, and SiO₂'s by −1 ± 8%. VASP's force constants, with our own sum, agreed within 3% in two cells.", "cautions": ["Some of these results are doubtful; see the notes after them."], "at_300_k_w_per_m_k": 0.69, "its_standard_error_over_the_cells": 0.01, "by_cell_at_300_k_w_per_m_k": {"1": 0.687, "2": 0.728, "3": 0.695, "4": 0.695, "5": 0.655, "6": 0.679}, "thermal_diffusivity_at_300_k_mm2_per_s": 0.29, "by_temperature_w_per_m_k": {"100 K": 0.413, "150 K": 0.528, "200 K": 0.604, "250 K": 0.655, "300 K": 0.69, "400 K": 0.733, "500 K": 0.756, "600 K": 0.77}, "notes_on_the_results": {"cautions": ["In cell 2, some interpolated modes away from Γ are imaginary, and are left out."]}}, "minimum_thermal_conductivity": {"method": "Cahill and Pohl's formula, for comparison, with the speeds of sound from Voigt's averages of VASP's r²SCAN+rVV10 elastic constants. For those a learned potential proposed how the ions follow a strain.", "known_error": "For about 75 oxides and nitrides, the value at 300 K was a median 1.0 times the measured one, and 0.7 to 1.6 for eight in ten. Such cells' Young's moduli average about a fifth under the measured ones, so the speeds are probably a tenth low.", "longitudinal_and_transverse_speeds_km_per_s": [4.93, 2.42], "at_300_k_w_per_m_k": 0.88, "at_high_temperature_w_per_m_k": 0.98}, "thermodynamics": {"method": "Our harmonic sums over the same r²SCAN+rVV10 modes of our DFT code, at constant volume.", "known_error": "They weren't checked against measurements. They leave out anharmonicity, expansion, the glass transition and the configurational entropy.", "heat_capacity_j_per_g_k": {"100 K": 0.177, "150 K": 0.255, "200 K": 0.316, "250 K": 0.362, "300 K": 0.396, "400 K": 0.441, "500 K": 0.467, "600 K": 0.484}, "vibrational_entropy_at_300_k_j_per_k_and_mole_of_atoms": 20.8, "zero_point_energy_mev_per_atom": 69.7}, "vibrations": {"method": "Our sums over the same harmonic r²SCAN+rVV10 modes and Allen–Feldman diffusivities of our DFT code, with the cells pooled. A participation ratio is 1 where all atoms share a mode's energy equally.", "known_error": "They weren't checked against measurements. In four cells of various glasses, VASP's wavenumbers agreed within about 5 cm⁻¹ (root mean square). So small a cell describes the lowest band poorly, and overstates a localised mode's participation ratio.", "columns": ["per cent of the modes", "their mean diffusivity in mm²/s", "per cent of the conductivity at 300 K", "their mean participation ratio at Γ", "per cent of the infrared intensity at Γ, by the Born charges of every cell"], "by_wavenumber_per_cm": {"0 to 100": [10.9, 0.546, 27.3, 0.25, 1.3], "100 to 200": [20.5, 0.378, 34.2, 0.34, 6.6], "200 to 300": [15.4, 0.231, 14.6, 0.35, 12.2], "300 to 400": [11.8, 0.186, 8.1, 0.27, 13.2], "400 to 500": [12.5, 0.208, 8.2, 0.26, 19.4], "500 to 600": [11.4, 0.178, 5.5, 0.23, 13.1], "600 to 700": [6.3, 0.094, 1.3, 0.1, 6.0], "700 to 800": [2.5, 0.041, 0.2, 0.04, 4.5], "800 to 900": [4.4, 0.053, 0.3, 0.06, 9.6], "900 to 1000": [2.8, 0.09, 0.3, 0.07, 9.4], "1000 to 1100": [1.4, 0.07, 0.1, 0.04, 4.3], "1100 to 1200": [0.1, 0.021, 0.0, 0.02, 0.4]}}, "dielectric_response": {"method": "Perturbation theory in r²SCAN+rVV10 by our DFT code, on a shifted 2×2×2 mesh, with the ions' part from the harmonic modes at Γ. One soft mode can dominate that part in a cell, so these are medians over every cell.", "known_error": "These weren't themselves checked against measurements. In 356 oxide cells both constants were a median 2% above those of a method in VASP, whose static constant erred by about 25% against measured oxides. That one was 1.6 to 1.8 times too high for five of nine films with much La or Zr, and only 0.4 to 0.6 of the four highest measured constants, those of Nb₂O₅, SrTa₂O₆, LaLuO₃ and a bismuth borate.", "electronic_dielectric_constant": 3.95, "static_dielectric_constant": 14.0, "mean_born_charges_e": {"Ge": 3.39, "In": 3.26, "O": -2.02, "Si": 3.22}}, "notes_on_the_results": {"remarks": ["1 of the 6 melts showed Bragg peaks at first, and ended amorphous only when cooled again, faster."]}, "run_times": ["r²SCAN+rVV10 relaxation, perturbation theory with a field and Allen–Feldman sums in our DFT code, 6 runs (102 atoms): 651 to 733 s each on 16 vCPUs (AMD EPYC)."]}